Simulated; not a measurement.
{"formula": "BAs", "space_group": "F-43m", "property": "the optical frequencies, with the atoms that move in each", "method": {"name": "lattice dynamics at Γ, starting from the crystal as relaxed in r²SCAN+D4", "program": "our DFT code", "run_in": "r²SCAN+D4", "as_run": ["Our DFT code calculated the vibrations at Γ from displacements in r²SCAN+D4, for the relaxed crystal."], "in_general": "The harmonic frequencies at the zone centre of the primitive cell are calculated in the ground state's own method and magnetic order, for a metal or an insulator. They leave out the longitudinal shift, anharmonicity and the rest of the zone, so they can't show that a crystal is stable. Against 15 or more crystals' measurements, r²SCAN's and HSE06's highest frequency was typically 2 or 3% off, more if soft. Our DFT code gives the force constants, or VASP the forces on displaced atoms, from which our own scripts take them. The scripts impose the crystal's symmetry and the acoustic sum rule, and find the modes."}, "notes": ["Our DFT code calculated the vibrations at Γ from displacements in r²SCAN+D4, for the relaxed crystal."], "structure": {"cell": {"a": 4.766}, "sites": [["B", "4a", 0, 0, 0], ["As", "4c", 0.25, 0.25, 0.25]], "relaxed_in": "r²SCAN+D4", "starting_structure": "a measured one from the Crystallography Open Database"}, "values": {"lowest_optical_vibration_at_Γ_in_cm⁻¹": 706, "highest_vibration_at_Γ_without_the_longitudinal_shift_in_cm⁻¹": 706}, "notes_on_the_results": {"notes": ["Optical vibrations at Γ in cm⁻¹: 706 (×3). Its kinetic energy is 87% B and 13% As. In a polar crystal these are the transverse frequencies.", "Each element's frequency in cm⁻¹, if one of its atoms moved in every primitive cell, all in step, with the other atoms held, as a root mean square over sites and directions: B 660 and As 251. That leaves out the forces between an atom and its own copies, the nearest 3.4 Å away, so an atom that moved alone could be far faster. The root mean square of all the frequencies at Γ, with the three acoustic ones as zero, is 499 cm⁻¹."]}, "run_times": {"this_calculation": ["Our DFT code, r²SCAN+D4 finite-difference Γ-point phonons with their ground state (2 atoms, 7×7×7 k-mesh): 8 s on 4 vCPUs (Intel Xeon)."]}}